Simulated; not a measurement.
{"formula": "NaCaFe2Si4O12", "space_group": "P1", "property": "magnetic ordering temperature, exchange couplings and magnons", "method": {"name": "r²SCAN+U (U = 2.5 eV on Fe) fit to collinear orders' energies, with a classical Monte Carlo", "program": "The DFT code and UppASD 6.0.2", "known_error": "On oxides and fluorides with a U it was mostly too low, and came within a quarter of the measured ordering temperature for 7 of 9 in our first test but only 1 of 11 in a second, where it gave 0.1 to 2 times the measured one, and it was far too high for a ferromagnetic iodide."}, "notes": ["These values belong to the calculated collinear order, which may well not be the real one, and another order would have others.", "The couplings are from the energies of collinear orders, with the relaxed crystal held. 19 runs were made, in cells of up to 80 atoms. The k-meshes have 24 to 48 points.", "The model leaves out anisotropy, which can hold a collinear order against a small gain.", "The Curie–Weiss temperature is much rougher than an ordering temperature, and can have the wrong sign where couplings compete.", "A coupling's neighbours are the number of such pairs that an atom of its first site has, on average.", "With a U the couplings and magnons may still be too strong. Classical spins order too low, which can hide that in the temperature.", "An element's sites are numbered as they come in the structure.", "The remaining notes are on the crystal's structure and ground state.", "In our tests on oxides, the gap in r²SCAN with a U missed measured ones by 0.5 eV on average, and was about as often too wide as too narrow.", "r²SCAN+U can choose the wrong magnetic order, or give one to a crystal that really has none.", "With a U, an order of the d orbitals can distort a crystal far more than it really does."], "caution": "Some of these results are doubtful; see the notes after them.", "structure": {"cell": {"a": 5.29, "b": 6.563, "c": 6.64, "alpha": 84.57, "beta": 77.97, "gamma": 77.97}, "sites": [["Na", "1a", 0, 0, 0], ["Ca", "1a", 0.5083, 0.6037, 0.4039], ["Fe", "1a", 0.0055, 0.3942, 0.6105], ["Fe", "1a", 0.4985, 0.201, 0.8029], ["Si", "1a", 0.0196, 0.4977, 0.082], ["Si", "1a", 0.4925, 0.1039, 0.319], ["Si", "1a", 0.5122, 0.6819, 0.9019], ["Si", "1a", 0.9841, 0.9232, 0.5038], ["O", "1a", 0.0701, 0.6896, 0.5907], ["O", "1a", 0.1215, 0.3299, 0.906], ["O", "1a", 0.248, 0.6396, 0.0738], ["O", "1a", 0.2589, 0.9656, 0.3432], ["O", "1a", 0.413, 0.2689, 0.4981], ["O", "1a", 0.4399, 0.9153, 0.8074], ["O", "1a", 0.5651, 0.1924, 0.0861], ["O", "1a", 0.5905, 0.5021, 0.7374], ["O", "1a", 0.7474, 0.6625, 0.0357], ["O", "1a", 0.7561, 0.93, 0.3641], ["O", "1a", 0.8844, 0.1027, 0.6693], ["O", "1a", 0.9299, 0.4105, 0.3112]], "relaxed_in": "r²SCAN+U (U = 2.5 eV on Fe)", "starting_structure": "a calculated one from the Materials Project"}, "values": {"neel_temperature_K": null, "mean_field_temperature_K": null, "curie_weiss_temperature_K": 23, "model_keeps_the_order": false, "magnon_bandwidth_meV": null, "mean_spins_with_what_they_induce_μB": {"Fe1": 4.0, "Fe2": 5.0}, "chief_couplings": [{"pair": "Fe1–Fe2", "distance_Å": 3.12, "neighbours": 1, "spins": "parallel", "J_meV": 10.3}, {"pair": "Fe1–Fe2", "distance_Å": 3.18, "neighbours": 1, "spins": "opposed", "J_meV": 0.27}, {"pair": "Fe1–Fe2", "distance_Å": 5.55, "neighbours": 1, "spins": "opposed", "J_meV": -1.3}, {"pair": "Fe1–Fe2", "distance_Å": 5.59, "neighbours": 1, "spins": "opposed", "J_meV": -0.33}, {"pair": "Fe1–Fe2", "distance_Å": 6.7, "neighbours": 1, "spins": "parallel", "J_meV": -0.06}, {"pair": "Fe1–Fe2", "distance_Å": 6.8, "neighbours": 1, "spins": "parallel", "J_meV": -0.1}, {"pair": "Fe2–Fe2", "distance_Å": 5.29, "neighbours": 2, "spins": "opposed", "J_meV": 0.22}, {"pair": "Fe2–Fe2", "distance_Å": 6.56, "neighbours": 2, "spins": "parallel", "J_meV": -1.2}, {"pair": "Fe2–Fe2", "distance_Å": 6.64, "neighbours": 2, "spins": "opposed", "J_meV": -0.9}, {"pair": "Fe1–Fe1", "distance_Å": 6.56, "neighbours": 2, "spins": "parallel", "J_meV": -0.29}]}, "ground_state": {"method": "r²SCAN+U", "program": "dft", "energy_above_hull_meV_per_atom": 1, "magnetic_order": "antiferromagnetic"}, "notes_on_the_results": {"notes": ["They are fitted to E = −Σ J e·e over pairs of unit vectors, so a positive J favours parallel spins. There are 12 couplings, out to 6.8 Å, which take in those of longer bonds. Of the couplings, 2 are too small to tell from none, and taken as none. The fit misses the energies by 0.03 meV per spin, where those energies span 14 meV per spin. One of the orders lies 2.1 meV per spin below the calculated order.", "All of one atom's couplings add up to: Fe1 +11.0, Fe2 +10.7 meV. In such a sum each counts as positive where it favours this order. In the model, parallel spins lie 2.1 meV per spin above this order, with the structure held.", "Cooled in UppASD, the model ends in another collinear order, 2.1 meV per spin below this order. That gain is 28.2% of the cooled state's energy. In that state the Fe2–Fe2 pairs at 6.56 Å that are parallel in this order have a mean cosine of −1.00, and the Fe1–Fe1 pairs at 6.56 Å that are parallel in this order have a mean cosine of −1.00.", "In a classical Monte Carlo (UppASD) the cooled state orders at 25 K, against 59 K in mean field. Since that state isn't the collinear order that was calculated, neither of its temperatures is given as a value.", "With the same couplings, quantum spins that all had one S would have mean-field and Curie–Weiss temperatures (S + 1)/S times as large as these classical ones. But the model's moments differ in size, and if the real spins do too, no such factor holds.", "The remaining notes are on the crystal's structure and ground state.", "The crystal's relaxation began in space group C2 with 20 atoms in the primitive cell, and didn't keep that symmetry.", "The pattern of the opposed spins is in doubt, since the order that was lowest in rougher runs seems to lack a change of structure by which the ground state gained."]}, "run_times": {"this_property": ["r²SCAN+U single point, 19 runs (spin-polarised): from 34 s (40 atoms, 48 k-points) to 4.3 min (80 atoms, 24 k-points) on 16 vCPUs, summing to 38 min.", "UppASD, classical Heisenberg Monte Carlo temperature scan with the model's ground state (4 spins and 20 couplings per cell, supercells of some thousands of spins): 33 s on 16 vCPUs (AMD EPYC).", "Together these used 10 vCPU-hours."]}}